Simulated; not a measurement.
{"formula": "Gd2Zn6Ge3", "space_group": "P-62m", "property": "surface energy and work function", "of": {"face": "(1 1 -2 1)", "terminations": ["half a plane of Zn, with 4 Zn at 1.15 Å beneath it as cut", "half a plane of Zn, with Ge at 0.30 Å beneath it as cut"]}, "method": {"name": "r²SCAN on a slab", "program": "dft", "known_error": "In our r²SCAN tests on four faces of Fe and Ni, work functions were 0.25 to 1.0 eV too low, and Fe's mean surface energy matched measurement; other magnets' are untested."}, "notes": ["The slab was started in the crystal's magnetic order, and no other was tried at the face.", "The surface stress is rough: in our test on one face of a metal, it went from 0.8 to 1.9 N/m with the mesh and the thickness.", "The moments are sizes, for each element's outermost atoms, however deep those lie. Each is within a sphere whose radius is about 0.4 of its atom's shortest bond, so a change in that bond at the face changes the value by that alone.", "The cut leaves half of one plane on each side, and a face that ends in a whole plane can have very different values.", "The cut breaks 12.5 Gd–Zn (3.20 to 3.37 Å), 9.7 Zn–Zn (2.48 to 2.77 Å), 8.3 Gd–Ge (3.09 Å) and 8.3 Zn–Ge (2.48 to 2.62 Å) bonds per nm², for the two new faces together.", "The slab's two sides differ, so its energy and stress are their means, and any pair of numbers is in the order of the terminations.", "The slab is bare and stoichiometric. A learned potential (PET-OMat, with Tb for Gd) chose its cut and starting positions, from which r²SCAN relaxed it, with its middle held. A reconstruction may have been missed, and no other thickness was tried.", "The remaining notes are on the crystal's structure and ground state.", "r²SCAN can choose the wrong magnetic order in a metal."], "caution": "Some of these results are doubtful; see the notes after them.", "values": {"mean_surface_energy_J_per_m2": 1.08, "work_function_eV": [3.89, 4.53], "mean_tensile_surface_stress_averaged_over_directions_N_per_m": 1.3, "outer_atoms_move_out_from_slab_middle_A": [{"Zn": 0.12}, {"Zn": -0.44}], "moment_within_spheres_of_topmost_atoms_μB": [{"Gd": 7.11}, {"Gd": 7.09}], "their_moment_within_spheres_in_the_crystal_μB": [{"Gd": 7.11}, {"Gd": 7.11}]}, "structure": {"cell": {"a": 7.545, "c": 4.013}, "sites": [["Gd", "2c", "1/3", "2/3", 0], ["Zn", "3f", 0.1898, 0, 0], ["Zn", "3g", 0.7134, 0, 0.5], ["Ge", "3g", 0.3853, 0, 0.5]], "relaxed_in": "r²SCAN", "starting_structure": "a measured one from the Crystallography Open Database", "slab": {"atoms": 88, "thickness_A": 11.0, "surface_cell": {"a": 11.02, "b": 13.07, "gamma": 90.0}}}, "ground_state": {"method": "r²SCAN", "program": "dft", "energy_above_hull_meV_per_atom": 0, "magnetic_order": "antiferromagnetic"}, "notes_on_the_results": {"notes": ["Relaxing forms new Zn–Zn bonds of 2.56 Å in place of severed ones.", "It moves Zn atoms by up to 2.7 Å, so the values are of a face that has rearranged, and may no longer end as it was cut.", "Another cut of this face gives 1.0 J/m², as the mean of its two sides."]}, "run_times": {"this_property": ["The learned potential PET-OMat, first guess at the structure, which DFT may not use (22 atoms): 11 s on 4 vCPUs (Intel Xeon).", "The learned potential PET-OMat, screening and relaxations of candidate slabs, 3 runs (at most 96 atoms): from 47 s (1 face) to 2.2 min (6 faces) on 16 vCPUs (AMD EPYC), summing to 5.0 min.", "r²SCAN relaxation in a fixed cell, 4 runs (spin-polarised, cell with vacuum): from 2.6 min (44 atoms, 25 k-points, 6 steps) to 27 min (88 atoms, 12 k-points, 8 steps) on 16 vCPUs, summing to 40 min.", "r²SCAN single point, 5 runs (spin-polarised): from 82 s (22 atoms, 576 k-points) to 20 min (88 atoms, 25 k-points, cell with vacuum) on 16 vCPUs (Intel Xeon), summing to 37 min.", "r²SCAN single point, 2 runs (spin-polarised): 13 s (22 atoms, 600 k-points) and 17 s (88 atoms, 25 k-points, cell with vacuum) on one H100 GPU.", "Together these used 22 vCPU-hours and 30 s of an H100.", "These runs were for 4 cuts of its faces together."]}}